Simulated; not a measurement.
{"material": "amorphous Ta₅₀Al₅₀", "nominal_atomic_percent": {"Al": 50, "Ta": 50}, "how_its_cells_were_made": "The learned potential PET-MAD-S 1.6 cooled 6 melts of about 100 atoms (starting temperature 2800 to 3100 K) at 31 to 290 K/ps, with its pressure corrected to DFT's, to 45% of their starting temperature, and then to 300 K in a few ps. VASP, in r²SCAN at one k-point, without spin, then relaxed each glass's atoms and volume at 0 K. So fast a quench leaves more disorder than a real glass has, and the composition may really crystallise or unmix.", "cell": "Number 1 of 6. One cell's values scatter about the glass's.", "atoms_in_the_cell": {"Al": 50, "Ta": 50}, "structure": {"method": "A learned potential's quench, relaxed in r²SCAN by VASP.", "cubic_cell_side_angstrom": 11.916, "positions_angstrom": {"Al": [[4.31, 7.39, 9.8], [0.08, 2.2, 11.4], [1.43, 9.13, 5.94], [3.18, 7.8, 4.42], [10.93, 4.82, 6.73], [6.67, 11.04, 6.43], [0.09, 4.36, 4.49], [3.26, 3.7, 5.8], [9.0, 3.25, 7.71], [10.46, 11.13, 3.36], [3.01, 11.88, 4.38], [4.19, 2.58, 3.72], [6.98, 8.57, 1.97], [8.67, 10.57, 1.3], [7.6, 1.71, 5.55], [4.3, 7.68, 6.67], [8.04, 10.41, 4.13], [2.14, 3.7, 10.38], [1.91, 6.18, 6.04], [4.61, 8.73, 0.45], [2.98, 0.1, 8.35], [7.84, 4.94, 9.76], [11.32, 10.03, 1.08], [10.72, 6.64, 10.22], [4.9, 4.57, 2.13], [9.17, 5.42, 0.21], [2.25, 8.15, 11.29], [8.0, 10.72, 8.76], [2.03, 3.1, 1.25], [3.8, 5.38, 7.7], [0.39, 11.4, 10.87], [7.4, 5.88, 5.5], [8.71, 3.67, 2.05], [0.35, 11.74, 5.32], [10.17, 9.72, 8.04], [7.59, 1.22, 8.07], [10.72, 1.65, 4.19], [0.98, 1.72, 8.95], [10.17, 0.67, 0.54], [0.16, 8.83, 9.92], [4.29, 2.88, 11.77], [2.28, 8.58, 8.26], [6.07, 1.86, 1.68], [4.9, 7.05, 2.46], [9.87, 6.67, 5.14], [2.43, 7.85, 1.98], [2.06, 1.45, 6.53], [9.03, 6.12, 7.69], [5.04, 0.19, 11.49], [6.32, 2.48, 9.96]], "Ta": [[0.19, 4.89, 0.03], [4.24, 9.77, 3.05], [9.84, 10.3, 10.7], [0.68, 0.59, 1.88], [8.23, 8.65, 6.52], [5.76, 0.25, 4.01], [11.28, 3.06, 2.03], [6.08, 11.07, 1.65], [6.69, 3.54, 3.92], [1.05, 9.91, 3.26], [6.79, 4.02, 0.26], [2.61, 0.89, 10.99], [1.53, 6.23, 9.58], [0.56, 10.96, 8.01], [6.8, 9.73, 11.11], [9.75, 8.43, 3.01], [6.35, 6.51, 8.02], [3.95, 10.38, 6.42], [7.78, 0.46, 11.16], [3.82, 2.66, 8.53], [6.17, 3.81, 7.12], [5.47, 11.86, 8.95], [1.35, 4.06, 7.65], [11.6, 7.38, 7.54], [3.19, 5.69, 0.21], [6.48, 6.72, 11.69], [9.18, 8.06, 0.33], [5.8, 9.19, 8.26], [2.3, 5.27, 3.1], [10.23, 0.74, 9.16], [3.62, 10.13, 10.06], [7.54, 6.03, 2.6], [4.98, 4.81, 10.01], [10.56, 5.76, 2.57], [0.43, 7.32, 4.06], [2.49, 10.43, 0.82], [0.05, 7.49, 0.79], [8.39, 1.1, 2.84], [4.84, 1.33, 6.33], [11.4, 2.12, 6.73], [8.41, 8.03, 9.48], [10.75, 9.4, 5.43], [9.25, 3.84, 4.73], [9.26, 2.9, 11.19], [3.52, 0.76, 1.81], [9.56, 11.91, 6.26], [6.07, 8.5, 4.74], [4.86, 5.61, 4.84], [1.54, 2.16, 3.95], [11.12, 3.97, 9.36]]}}, "density": {"method": "The volume that VASP's r²SCAN gave after the learned potential's quench.", "known_error": "Against 31 measured amorphous metals it was 3% high on average, and its root-mean-square error in a change was 9%.", "g_per_cm3": 10.2}, "resistivity": {"method": "Calculated by the Kubo–Greenwood formula, in r²SCAN without spin, by our plane-wave PAW DFT code, at 500 eV on a shifted 3×3×3 mesh. The formula's delta function is broadened to a half-width of 0.1 eV at 1/e of its height. The conductivity is averaged over the axes. The structure is VASP's relaxed one, with no thermal motion, so the temperature enters only by the Fermi function. Spin–orbit coupling, localisation beyond the cell, and a real sample's impurities, voids and surfaces are left out.", "known_error": "It narrowly missed our bar on 93 measured amorphous metals with under 40% of Mn, Fe and Co. It was about 10% low on average, and the root-mean-square error of the logarithm was 26% (32% among films), against 53% for one constant. By a split made afterwards, the 71 that are based on transition metals give 21% against 28%, with 83% of clearly different pairs in the right order, where our bar is 85%. All ten that measure over 300 µΩ cm came out at 0.4 to 0.7 of that. Only one of the 93 held nitrogen, and none was a boride or phosphide of an early transition metal.", "cautions": ["Some of these results are doubtful; see the notes after them."], "at_300_k_microohm_cm": 213.0, "at_other_broadenings_microohm_cm": {"0.05 eV": 211.0, "0.2 eV": 205.0, "0.4 eV": 190.0}, "notes_on_the_results": {"cautions": ["In this cell, the program found no broadening at which the conductivity is level at 300 K.", "The ten checked alloys that were calculated at over 200 µΩ cm came out at 0.5 to 1.4 of their measured values, and mostly too low."]}}, "density_of_states": {"method": "Our sums over the same levels, in r²SCAN without spin, by our plane-wave PAW DFT code, each broadened by exp(−x²/s²) with s = 0.15 eV, and counting both spins.", "known_error": "It wasn't checked against measurements. A measured Sommerfeld coefficient is larger than the bare one, by the electrons' coupling to vibrations and spins.", "at_the_fermi_level_per_ev_and_atom": 0.46}, "run_times": ["r²SCAN ground state and Kubo–Greenwood sums in our DFT code (100 atoms): 168 s on 16 vCPUs (AMD EPYC)."]}